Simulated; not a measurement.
{"formula": "Ca2BiScO6", "space_group": "P2_1/c", "property": "effective masses", "method": {"name": "r²SCAN without spin–orbit coupling or phonons, as the bare bands' conductivity masses, averaged over each edge's carriers at 300 K", "program": "The DFT code and BoltzTraP2 26.3.1", "known_error": "We have no test on bands as narrow as its holes', whose masses depend strongly on the functional, and whose real carriers often hop as small polarons, while in our tests the electrons' masses of 12 semiconductors were 8% off HSE06's."}, "notes": ["A carrier's mass is the harmonic mean over directions.", "The distance to the next band is the least at one k-point, among the states within 0.1 eV of the edge.", "Spin–orbit coupling on its heavy atoms can change the masses markedly.", "Coordinates of k are in the reciprocal axes of the conventional cell.", "The remaining notes are on the crystal's structure and ground state.", "The gap in r²SCAN is typically 20 to 30% too narrow, by our tests."], "structure": {"cell": {"a": 5.57, "b": 5.769, "c": 9.739, "beta": 124.76}, "sites": [["Ca", "4e", 0.2655, 0.0553, 0.7502], ["Bi", "2a", 0, 0, 0], ["Sc", "2d", 0.5, 0, 0.5], ["O", "4e", 0.1396, 0.0437, 0.2495], ["O", "4e", 0.2542, 0.7001, 0.0583], ["O", "4e", 0.3605, 0.2, 0.0573]], "relaxed_in": "r²SCAN", "starting_structure": "a calculated one from the Alexandria database"}, "values": {"electron_mass_mₑ": 0.78, "electron_masses_by_direction_mₑ": {"at 9° from the normal to the ab plane": 0.67, "along b": 0.7, "at 9° from a": 1.0}, "electron_density_of_states_mass_mₑ": 0.77, "effective_density_of_conduction_states_at_300_K_per_cm3": 1.7e+19, "conduction_bottom_at": "Γ", "distance_to_the_next_conduction_band_eV": 0.35, "hole_mass_mₑ": 3.6, "hole_masses_by_direction_mₑ": {"at 11° from c": 2.3, "along b": 4.0, "at 11° from the normal to the bc plane": 6.0}, "hole_density_of_states_mass_mₑ": 5.7, "effective_density_of_valence_states_at_300_K_per_cm3": 3.4e+20, "valence_top_at": "zone-boundary point k = (0.5, 0, 0)", "distance_to_the_next_valence_band_eV": 0.0}, "ground_state": {"method": "r²SCAN", "program": "dft", "energy_above_hull_meV_per_atom": 0, "magnetic_order": "none"}, "run_times": {"this_property": ["r²SCAN single point with band energies, 5 runs (20 atoms, 36 k-points): from 10 s (bands at 63 k-points) to 23 s (bands at 299 k-points) on 16 vCPUs (AMD EPYC), summing to 89 s.", "BoltzTraP2, band interpolation and Boltzmann transport (20 atoms, 12 bands, 583 irreducible k-points): 10 s on 4 vCPUs (AMD EPYC).", "Together these used 24 vCPU-minutes."]}}